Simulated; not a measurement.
{"formula": "Tl3PbBr5", "space_group": "P4_1", "property": "orbital make-up of the electronic states", "method": {"name": "r²SCAN+rVV10, with Löwdin's projections of the states", "program": "our DFT code", "known_error": "In our tests on 61 crystals, our DFT code and VASP agreed within 0.05 eV on a centre and 1 point on a share nine times in ten, but another choice of orbitals often changes a share by 10 to 60% of itself, and typically moves a centre by 0.1 eV, or by 0.3 for an early metal's d and 0.7 for a metal's p."}, "notes": ["Our DFT code projects the states on free atoms' orbitals, made orthogonal by Löwdin's method, and our own script averages over energy, so counts and shares are approximate.", "A shell's centre is the mean energy of the middle 80% of its filled states, over all its element's atoms, and its marks are the means around their 10% and 90% points. Its count includes its share of the bonds, so a formally empty shell has one too.", "Energies are from the valence-band top, and states are counted down to −17 eV. A shell may have gaps between its marks, so its centre is a mean and needn't be a level. Weight in a distant band can pull a mark far out, and the centre too.", "The shares of the highest filled and the lowest empty state are means over any states that are degenerate with them. Those within 0.3 eV can differ, since a flatter band nearby can outweigh that state.", "The rest of the states lies in shells that aren't named, such as most elements' outer s, or in no orbital, as between the atoms.", "These states are calculated without spin–orbit coupling, which would split Br 4p, Pb 6p and Tl 6p.", "The remaining notes are on the crystal's structure and ground state.", "A real form can lie above another if it is made at high pressure or temperature. DFT can also misrank two forms, as r²SCAN puts rutile above anatase, and hcp Co above bcc.", "Without spin–orbit coupling, the gap in r²SCAN+rVV10 of a halide of Tl or Pb is typically about 10% too narrow.", "With spin–orbit coupling a gap in r²SCAN+rVV10 is usually too narrow, so it needn't be nearer the real one than the gap without."], "caution": "The crystal's structure or ground state is in some doubt; see the notes after the results.", "values": {"filled_shells": {"Tl 6s": {"electrons_per_atom": 1.9, "centre_eV": -3.47, "lower_mark_eV": -4.9, "upper_mark_eV": -0.4}, "Tl 6p": {"electrons_per_atom": 0.9, "centre_eV": null, "lower_mark_eV": null, "upper_mark_eV": -1.1}, "Pb 6s": {"electrons_per_atom": 2.0, "centre_eV": -6.84, "lower_mark_eV": -7.6, "upper_mark_eV": -1.4}, "Pb 6p": {"electrons_per_atom": 1.4, "centre_eV": null, "lower_mark_eV": null, "upper_mark_eV": -1.5}, "Br 4p": {"electrons_per_atom": 5.4, "centre_eV": -1.7, "lower_mark_eV": -3.6, "upper_mark_eV": -0.6}}, "shares_within_0.3_eV_of_the_valence_band_top_percent": {"Br 4p": 66, "Tl 6s": 29, "Tl 6p": 3, "the rest": 1}, "shares_within_0.3_eV_of_the_conduction_band_bottom_percent": {"Tl 6p": 40, "Pb 6p": 38, "Br 4p": 10, "Tl 6s": 1, "the rest": 11}, "shares_of_the_highest_filled_state_percent": {"Br 4p": 66, "Tl 6s": 31, "Tl 6p": 1, "the rest": 1}, "shares_of_the_lowest_empty_state_percent": {"Tl 6p": 45, "Pb 6p": 33, "Br 4p": 8, "Tl 6s": 1, "the rest": 11}}, "structure": {"cell": {"a": 8.702, "c": 15.297}, "sites": [["Tl", "4a", -0.0037, 0.1846, 0], ["Tl", "4a", 0.1216, 0.3127, 0.5833], ["Tl", "4a", 0.1805, 0.3611, 0.2652], ["Pb", "4a", 0.3025, 0.4941, 0.8457], ["Br", "4a", 0.011, 0.3336, 0.7996], ["Br", "4a", 0.0238, 0.8225, 0.9032], ["Br", "4a", 0.1738, 0.6519, 0.6725], ["Br", "4a", 0.1917, 0.4906, 0.0521], ["Br", "4a", 0.3607, 0.5139, 0.4547]], "relaxed_in": "r²SCAN+rVV10", "starting_structure": "a calculated one from the Materials Project"}, "ground_state": {"method": "r²SCAN+rVV10", "program": "our DFT code", "energy_above_hull_meV_per_atom": 7, "magnetic_order": "none"}, "notes_on_the_results": {"notes": ["Part of Tl 6p lies far down, among the s bands, which pull its lower mark down to −14.1 eV, and can pull its centre too, which comes out at −4.27 eV, so neither is given as a value.", "Part of Pb 6p lies far down, among the s bands, which pull its lower mark down to −13.2 eV, and can pull its centre too, which comes out at −3.70 eV, so neither is given as a value.", "The remaining notes are on the crystal's structure and ground state.", "The crystal lies 7 meV per atom above another structure of this formula, a measured one (COD 1527625) in space group P2_12_12_1.", "The ground state's band edges weren't searched for again with spin–orbit coupling, so its gap with that may be too wide."]}, "run_times": {"this_property": ["Our DFT code, r²SCAN+rVV10 single point with density of states (36 atoms, 3×3×3 k-mesh, 196-point k-mesh for the density of states): 6.3 min on 16 vCPUs (Intel Xeon)."]}}